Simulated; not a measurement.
{"formula": "La2MgTiO6", "space_group": "P2_1/c", "property": "relaxed structure and ground state", "method": {"name": "revPBE+D3", "program": "dft", "in_general": "The crystal is relaxed with density functional theory in a plane-wave PAW code, using revPBE+D3, with spin. That is revPBE, a GGA functional, with the D3(BJ) correction for dispersion forces. DFT starts from a learned potential's guess (PET-MAD or PET-OMat) where that lies near the starting structure, and from the starting structure too where the guess goes far. A few collinear magnetic orders are tried wherever a moment survives, and the relaxation keeps the starting symmetry unless such an order lowers it. All this is at 0 K, for perfectly ordered crystals, without zero-point energy, spin–orbit coupling or a Hubbard U."}, "structure": {"cell": {"a": 5.547, "b": 5.592, "c": 9.61, "beta": 125.17}, "sites": [["La", "4e", 0.2567, 0.0357, 0.7494], ["Mg", "2a", 0, 0, 0], ["Ti", "2d", 0.5, 0, 0.5], ["O", "4e", 0.1759, 0.0188, 0.2567], ["O", "4e", 0.2613, 0.7056, 0.0419], ["O", "4e", 0.3388, 0.2178, 0.0437]], "relaxed_in": "revPBE+D3", "starting_structure": "a measured one from the Crystallography Open Database", "before_relaxation": {"space_group": "P2_1/c", "cell": {"a": 5.547, "b": 5.562, "c": 9.603, "beta": 125.24}, "sites": [["La", "4e", 0.2562, 0.0296, 0.7504], ["Mg", "2a", 0, 0, 0], ["Ti", "2d", 0.5, 0, 0.5], ["O", "4e", 0.1819, 0.0136, 0.2556], ["O", "4e", 0.2623, 0.7013, 0.0328], ["O", "4e", 0.3345, 0.2379, 0.0552]]}}, "values": {"volume_Å3_per_atom": 12.18, "density_g_per_cm3": 6.08, "formation_energy_eV_per_atom": -3.27, "band_gap_eV": 3.26, "least_direct_gap_eV": 3.26, "magnetic_order": "none"}, "measured": ["Measured at an unlisted temperature: a = 5.547 Å, b = 5.562 Å, c = 9.603 Å and β = 125.24° (Lee et al., Journal of Materials Science. Letters 19, 131, 2000; COD 1521493). The relaxed volume is 0.7% larger. In the measured cell, the relaxed fractional coordinates put every atom within 0.17 Å of its measured place."], "notes_on_the_results": {"notes": ["Relaxed La₂MgTiO₆: space group P2_1/c, 20 atoms in the primitive cell, 12.18 Å³ per atom, 6.08 g/cm³", "Neighbours: La has 10 O (8 at 2.39 to 2.79 and 2 at 3.14 to 3.20 Å) [2 more O at 3.35 to 3.36 Å]. Mg has 6 O at 2.07 Å [MgO₆ octahedron]. Ti has 6 O (2 at 1.96 and 4 at 1.97 Å) [TiO₆ octahedron]. O1 has 1 Ti at 1.97 Å, 1 Mg at 2.07 Å and 4 La (2 at 2.39 to 2.54 and 2 at 3.14 to 3.20 Å). O2 has 1 Ti at 1.96 Å, 1 Mg at 2.07 Å and 3 La (1 at 2.42, 1 at 2.66 and 1 at 2.78 Å). O3 has 1 Ti at 1.97 Å, 1 Mg at 2.07 Å and 3 La (1 at 2.42, 1 at 2.66 and 1 at 2.79 Å). The shortest La–Mg distance is 3.25 Å, La–Ti 3.26 Å, La–La 3.88 Å and Mg–Ti 3.93 Å.", "Formation energy: −3.270 eV per atom, from double hcp La (space group P6_3/mmc), hcp Mg (space group P6_3/mmc), ω-Ti (space group P6/mmm; revPBE+D3 puts this form 19 meV per atom lower than hcp Ti) and O₂ molecules.", "Magnetism: no moments survive from a start with parallel spins.", "Band gap (revPBE+D3): 3.26 eV, direct, at Γ."]}, "run_times": {"this_calculation": ["revPBE+D3 single point, 2 runs (20 atoms): 11 s (150 k-points) and 15 s (36 k-points, spin-polarised) on 4 vCPUs (AMD EPYC).", "revPBE+D3 relaxation (20 atoms, 36 k-points, 7 steps): 57 s on 4 vCPUs (Intel Xeon).", "revPBE+D3 single point with band energies (20 atoms, 36 k-points, bands at 91 k-points): 7 s on 16 vCPUs (AMD EPYC).", "revPBE+D3 single point with band energies (20 atoms, 36 k-points, bands at 15 k-points): 7 s on 4 vCPUs (AMD EPYC).", "s-dftd3, D3 dispersion energies at several volumes (20 atoms): 2 s on 4 vCPUs (AMD EPYC).", "Together these used 8.0 vCPU-minutes."]}}